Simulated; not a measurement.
{"formula": "MgCrSiO5", "space_group": "C2/c", "property": "magnetocrystalline anisotropy and orbital moments", "method": {"name": "r²SCAN with spin–orbit coupling, by second variation with a local stand-in for r²SCAN's exchange–correlation kernel in the spins' response", "program": "dft", "known_error": "On insulators with first-row d³ or high-spin d⁵ ions in our tests, it missed the measured anisotropy by up to 0.35 meV per magnetic atom."}, "notes": ["These values belong to the calculated collinear order, which may well not be the real one, and another order would have others.", "The finest k-mesh has 1,152 points, with 179 empty bands and a smearing of 0.1 eV.", "An element's sites are numbered as they come in the structure.", "The remaining notes are on the crystal's structure and ground state.", "r²SCAN+U can choose the wrong magnetic order, or give one to a crystal that really has none."], "caution": "Some of these results are doubtful; see the notes after them.", "values": {"anisotropy_constant_MJ_per_m3": null}, "structure": {"cell": {"a": 6.296, "b": 8.314, "c": 6.816, "beta": 114.25}, "sites": [["Mg", "4e", 0, 0.3288, 0.25], ["Cr", "4a", 0, 0, 0], ["Si", "4e", 0, 0.6787, 0.25], ["O", "4e", 0, 0.0837, 0.25], ["O", "8f", 0.1219, 0.2124, 0.6275], ["O", "8f", 0.181, 0.4484, 0.9172]], "relaxed_in": "r²SCAN+U (U = 1 eV on Cr)", "starting_structure": "a calculated one from the Alexandria database"}, "ground_state": {"method": "r²SCAN+U", "program": "dft", "energy_above_hull_meV_per_atom": 97, "magnetic_order": "antiferromagnetic", "kind_of_order_is_decided_in_this_method": false}, "notes_on_the_results": {"notes": ["None of the figures below is given as a value, since r²SCAN loses the gap that the crystal has in its ground state.", "Spin–orbit coupling is added to the collinear state by second variation. In r²SCAN the spin moments within atomic spheres are Cr ±1.73, O1 ±0.13 μB. This calculation leaves out the U, so its moments and gap differ from the ground state's.", "The easiest direction comes out as [1 0 −0.82]. Spins along [1 0 0.97] cost 0.084 meV per magnetic atom more, and along b, the hardest, 0.157. The barrier between the first two is K = 0.166 MJ/m³, to within about 0.002 from the k-points and their smearing.", "Orbital moments within atomic spheres, in second variation, with the spins along [1 0 −0.82] and then along [1 0 0.97], and positive where parallel to the atom's spin: Cr −0.038 and −0.029; O1 0.002 and 0.001 μB.", "In the calculated order, spins are parallel out to 3.41 Å, and opposed in all of the Cr–Cr pairs at 5.21 Å and in all at 5.48 Å. The real crystal's pattern can be another.", "The remaining notes are on the crystal's structure and ground state.", "The magnetic order is undecided, since the lowest states are too close to rank with confidence.", "The gap depends on the order: in r²SCAN+U and on the same k-points, another state, with a net moment of 2.0 μB per formula unit, has a gap that is 0.13 eV narrower.", "In our tests on oxides of tetravalent or pentavalent Cr, so narrow a gap in r²SCAN with a U was typically a quarter of HSE06's. So it may be several times too narrow, though the only one that we could set against measurement was too wide."]}, "run_times": {"this_property": ["r²SCAN single point with force-theorem magnetic anisotropy, stopped by an error (32 atoms, 48 k-points, spin-polarised): 66 s on 16 vCPUs (AMD EPYC).", "r²SCAN single point with force-theorem magnetic anisotropy, 3 runs (32 atoms, spin-polarised): from 2.5 min (144 k-points) to 8.6 min (144 k-points, 1,152-point k-mesh for the non-self-consistent bands) on 16 vCPUs (AMD EPYC), summing to 14 min.", "pymatgen, Ewald sums of magnetic dipoles: 1 s on 4 vCPUs (Intel Xeon).", "Together these used 4.1 vCPU-hours."]}}